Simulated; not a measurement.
{"formula": "Na3Co2SbO6", "space_group": "C2/m", "property": "Bader charges", "method": {"name": "r²SCAN+U (U = 2.3 eV on Co), with Bader's analysis of the density", "program": "our DFT code", "known_error": "In our tests on over 100 crystals, our DFT code's and VASP's mean charges of an element differed by 0.01 e in the median, and by about 0.3 e at most, in perchlorates, where our DFT code's match a calculation with all the electrons."}, "notes": ["A Bader charge is not an oxidation state: in a salt it's usually smaller, and in an alloy it also counts how the atoms share the space.", "Our own script averages the atoms' charges, and gives any maximum of the density on a bond between two like atoms of a non-metal or metalloid to those atoms.", "The values leave out spin–orbit coupling.", "The remaining notes are on the crystal's structure and ground state.", "In our tests on oxides, the gap in r²SCAN with a U missed measured ones by 0.5 eV on average, and was about as often too wide as too narrow.", "r²SCAN+U can choose the wrong magnetic order, or give one to a crystal that really has none."], "caution": "The crystal's structure or ground state is in some doubt; see the notes after the results.", "values": {"mean_charges_e": {"Na": 0.87, "Co": 1.35, "Sb": 2.96, "O": -1.38}, "mean_basin_volumes_Å3": {"Na": 7.7, "Co": 9.4, "Sb": 9.1, "O": 13.7}}, "structure": {"cell": {"a": 5.376, "b": 9.295, "c": 5.617, "beta": 108.65}, "sites": [["Na", "2a", 0, 0, 0], ["Na", "4g", 0, 0.3261, 0], ["Co", "4h", 0, 0.1662, 0.5], ["Sb", "2d", 0, 0.5, 0.5], ["O", "4i", 0.2546, 0, 0.7052], ["O", "8j", 0.2259, 0.3426, 0.7061]], "relaxed_in": "r²SCAN+U (U = 2.3 eV on Co)", "starting_structure": "a calculated one from the Materials Project"}, "ground_state": {"method": "r²SCAN+U", "program": "our DFT code", "energy_above_hull_meV_per_atom": 0, "magnetic_order": "ferromagnetic", "kind_of_order_is_decided_in_this_method": false}, "notes_on_the_results": {"notes": ["The remaining notes are on the crystal's structure and ground state.", "The magnetic order is undecided, since the lowest states are too close to rank with confidence.", "The gap depends on the order: in r²SCAN+U and on the same k-points, another state, with opposed spins and no net moment, has a gap that is 0.05 eV wider."]}, "run_times": {"this_property": ["Our DFT code, r²SCAN+U single point with Bader charges (12 atoms, 288 k-points, spin-polarised): 19 s on 16 vCPUs (AMD EPYC)."]}}